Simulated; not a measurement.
{"formula": "Y5ScAu6", "space_group": "Immm", "property": "Bader charges", "method": {"name": "r²SCAN, with Bader's analysis of the density", "program": "our DFT code", "known_error": "In our tests on over 100 crystals, our DFT code's and VASP's mean charges of an element differed by 0.01 e in the median, and by about 0.3 e at most, in perchlorates, where our DFT code's match a calculation with all the electrons."}, "notes": ["Sites are numbered by element in the order of the structure's list, and are given only where an element's atoms differ by 0.05 e or more.", "A Bader charge is not an oxidation state: in a salt it's usually smaller, and in an alloy it also counts how the atoms share the space.", "Our own script averages the atoms' charges, and gives any maximum of the density on a bond between two like atoms of a non-metal or metalloid to those atoms.", "Electrons between the atoms, as in an electride, count as an atom's unless the density has a maximum there.", "The values leave out spin–orbit coupling."], "structure": {"cell": {"a": 5.016, "b": 7.115, "c": 15.065}, "sites": [["Y", "2a", 0, 0, 0], ["Y", "4i", 0, 0, 0.3304], ["Y", "4j", 0.5, 0, 0.1648], ["Sc", "2d", 0.5, 0, 0.5], ["Au", "4h", 0, 0.2297, 0.5], ["Au", "8l", 0, 0.2616, 0.1598]], "relaxed_in": "r²SCAN", "starting_structure": "a calculated one from the Alexandria database"}, "values": {"mean_charges_e": {"Y": 1.73, "Sc": 1.65, "Au": -1.72}, "charges_of_unlike_sites_e": {"Au1": -1.67, "Au2": -1.74}, "mean_basin_volumes_Å3": {"Y": 15.5, "Sc": 11.5, "Au": 30.0}}, "ground_state": {"method": "r²SCAN", "program": "our DFT code", "energy_above_hull_meV_per_atom": 43, "magnetic_order": "none"}, "run_times": {"this_property": ["Our DFT code, r²SCAN single point with Bader charges (12 atoms, 320 k-points): 40 s on 4 vCPUs (AMD EPYC)."]}}